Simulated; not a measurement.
{"formula": "Ta2NbW", "space_group": "P4/mmm", "property": "Bader charges", "method": {"name": "r²SCAN, with Bader's analysis of the density", "program": "our DFT code", "known_error": "In our tests on over 100 crystals, our DFT code's and VASP's mean charges of an element differed by 0.01 e in the median, and by about 0.3 e at most, in perchlorates, where our DFT code's match a calculation with all the electrons."}, "notes": ["A Bader charge is not an oxidation state: in a salt it's usually smaller, and in an alloy it also counts how the atoms share the space.", "Our own script averages the atoms' charges, and gives any maximum of the density on a bond between two like atoms of a non-metal or metalloid to those atoms.", "Electrons between the atoms, as in an electride, count as an atom's unless the density has a maximum there.", "The values leave out spin–orbit coupling."], "caution": "The crystal's structure or ground state is in some doubt; see the notes after the results.", "structure": {"cell": {"a": 3.253, "c": 6.578}, "sites": [["Ta", "2g", 0, 0, 0.2584], ["Nb", "1c", 0.5, 0.5, 0], ["W", "1d", 0.5, 0.5, 0.5]], "relaxed_in": "r²SCAN", "starting_structure": "a calculated one from the Alexandria database"}, "values": {"mean_charges_e": {"Ta": 0.32, "Nb": 0.12, "W": -0.77}, "mean_basin_volumes_Å3": {"Ta": 16.6, "Nb": 17.0, "W": 19.4}}, "ground_state": {"method": "r²SCAN", "program": "our DFT code", "energy_above_hull_meV_per_atom": 17, "magnetic_order": "none"}, "notes_on_the_results": {"notes": ["The remaining notes are on the crystal's structure and ground state.", "Another structure of this formula, one from Alexandria in space group Fm-3m, lies 7 meV per atom below the crystal."]}, "run_times": {"this_property": ["Our DFT code, r²SCAN single point with Bader charges (4 atoms, 2,800 k-points): 25 s on 4 vCPUs (AMD EPYC)."]}}